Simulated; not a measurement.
{"material": "β-Al₀.₇₅In₀.₅Ga₀.₇₅O₃/β-Al₁.₂₅In₀.₂₅Ga₀.₅O₃ on β-Ga₂O₃(−201)", "family": "junctions of β-Ga₂O₃'s alloys", "design": {"substrate": "beta-Ga2O3", "face": "-201", "first": "beta-Al0.75In0.5Ga0.75O3", "second": "beta-Al1.25In0.25Ga0.5O3"}, "junction": "β-Al₀.₇₅In₀.₅Ga₀.₇₅O₃/β-Al₁.₂₅In₀.₂₅Ga₀.₅O₃ on β-Ga₂O₃(−201)", "structure": "β-gallia", "substrate": "β-Ga₂O₃", "face": "(−201)", "method": {"program": "dft", "version": "0.2.0 for most permittivities and relaxations of superlattices", "settings": "PAW at 520 eV. Each layer is relaxed in r²SCAN as a strained bulk crystal. Its band edges are those of a dielectric-dependent hybrid, which is PBE0 with its share of exact exchange set once to the inverse of the layer's electronic permittivity in r²SCAN. r²SCAN adds the shifts from a finer k-mesh and from spin–orbit coupling. The potentials at the atoms of an r²SCAN superlattice line up the two layers, whose middles are held while the interfaces relax, and the barriers are the mean of its two interfaces'."}, "check_against_measurements": {"summary": "The barrier for electrons was compared with 10 measured junctions of β-(Al,Ga)₂O₃ on β-Ga₂O₃ (Bhuiyan et al., 2020, 2021 and 2023; Wakabayashi et al., 2018), each a valence offset from photoemission plus measured gaps, with up to 52% Al, which was rounded to eighths. Its mean error was 0.07 eV in a value and 0.12 eV in a change between two junctions, but nine of the ten come from one laboratory and are uncertain by 0.15 to 0.2 eV, and four are on (100), which isn't offered here since its calculated value depends by up to 0.2 eV on where the alloy's cell is cut. The barrier for holes, on which the type of alignment rests, failed its check, and the face's effect, alloys with In or more Al, other substrates and the gaps are unchecked.", "properties": {"barrier for electrons": {"bar": "met", "least_change_taken_as_resolved": "0.2 eV"}}, "failed": {"barrier for holes": "an error in a change of 0.133 eV, against a bar of 0.06 and 0.125 for predicting no change"}}, "warnings": "An alloy is one small ordered cell, the interfaces are undoped, and the atoms don't vibrate. Whether a layer could be grown, or would relax its strain, separate or take another structure, is untested.", "definitions": "The barrier for electrons is the second layer's conduction edge less the first's, and that for holes is the first's valence edge less the second's. Of the four methods, the last is the result, and the only one that the check against measurements speaks of. The substrate only sets the lattice in the plane. Strain is positive under tension, against a lattice that in an alloy is interpolated linearly between calculated ones.", "barriers_from_the_first_layer_into_the_second_eV": {"r²SCAN": {"electrons": 0.481, "holes": 0.291}, "HSE06": {"electrons": 0.474, "holes": 0.306}, "dielectric-dependent hybrid": {"electrons": 0.55, "holes": 0.44}, "that hybrid with spin–orbit coupling": {"electrons": 0.55, "holes": 0.439}}, "calculated_alignment": "straddling (type I)", "layers": [{"material": "β-Al₀.₇₅In₀.₅Ga₀.₇₅O₃", "is_an_ordered_model_of_an_alloy": true, "strains_along_the_cell_vectors_in_the_plane_percent": [-2.07, -1.46], "principal_strains_in_the_plane_percent": [-2.07, -1.46], "strain_along_the_growth_percent": 1.88, "mean_bonds_A": {"In–O": 2.128, "Al–O": 1.963, "Al–O in tetrahedra": 1.797, "Ga–O in tetrahedra": 1.835}, "electronic_permittivity_r2scan": 3.53, "share_of_exact_exchange": 0.283, "orbitals_of_the_edges_r2scan": {"valence": {"O 2p": 0.971, "Al 3p": 0.011}, "conduction": {"O 2s": 0.271, "O 2p": 0.115, "In 5s": 0.23, "In 5p": 0.02, "Al 3s": 0.089, "Al 3p": 0.005, "Ga 4s": 0.263, "Ga 4p": 0.007}}, "gap_eV": {"r²SCAN": 2.822, "HSE06": 3.907, "dielectric-dependent hybrid": 4.968, "that hybrid with spin–orbit coupling": 4.969}, "structure_before_relaxing_A": {"symbols": ["O", "O", "O", "O", "O", "O", "O", "O", "O", "O", "O", "O", "In", "Al", "In", "Al", "Al", "Ga", "Ga", "Ga"], "cell": [[14.736743, 0.0, 0.0], [0.0, 3.039, 0.0], [3.493066, 0.0, 4.76209]], "positions": [[3.307452, 0.0, 1.033373], [10.675824, 1.5195, 1.033373], [13.073655, 0.0, 1.04766], [5.705284, 1.5195, 1.04766], [8.235087, 0.0, 1.261954], [15.603459, 1.5195, 1.261954], [9.994722, 0.0, 3.500136], [2.626351, 1.5195, 3.500136], [5.156154, 0.0, 3.71443], [12.524526, 1.5195, 3.71443], [14.922358, 0.0, 3.728716], [7.553986, 1.5195, 3.728716], [5.031451, 0.0, 0.028573], [12.399823, 1.5195, 0.028573], [13.198358, 0.0, 4.733517], [5.829987, 1.5195, 4.733517], [14.755267, 0.0, 1.833405], [7.386895, 1.5195, 1.833405], [3.474543, 0.0, 2.928685], [10.842914, 1.5195, 2.928685]]}, "structure_after_relaxing_A": {"symbols": ["O", "O", "O", "O", "O", "O", "O", "O", "O", "O", "O", "O", "In", "Al", "In", "Al", "Al", "Ga", "Ga", "Ga"], "cell": [[14.736743, 0.0, 0.0], [0.0, 3.039, 0.0], [3.438924, 0.0, 4.799761]], "positions": [[3.089335, 0.0, 1.100746], [10.900705, 1.5195, 0.989196], [13.217814, 0.0, 0.923237], [5.623313, 1.5195, 1.286931], [8.135733, 0.0, 1.349342], [15.516596, 1.5195, 1.304509], [10.026063, 0.0, 3.420957], [2.610803, 1.5195, 3.532904], [5.0115, -0.0, 3.914418], [12.531622, 1.5195, 3.52075], [15.066749, -0.0, 3.648395], [7.290497, 1.5195, 3.801365], [4.980362, 0.0, 0.026144], [12.569222, 1.5195, -0.038814], [13.206, 0.0, 4.752281], [5.606332, 1.5195, 4.8824], [14.766999, -0.0, 1.838997], [7.291185, 1.5195, 1.963509], [3.436348, -0.0, 2.952761], [10.879495, 1.5195, 2.827583]]}}, {"material": "β-Al₁.₂₅In₀.₂₅Ga₀.₅O₃", "is_an_ordered_model_of_an_alloy": true, "strains_along_the_cell_vectors_in_the_plane_percent": [0.58, 1.13], "principal_strains_in_the_plane_percent": [0.58, 1.13], "strain_along_the_growth_percent": -0.6, "mean_bonds_A": {"In–O": 2.133, "Al–O": 1.959, "Al–O in tetrahedra": 1.786, "Ga–O in tetrahedra": 1.841}, "electronic_permittivity_r2scan": 3.32, "share_of_exact_exchange": 0.302, "orbitals_of_the_edges_r2scan": {"valence": {"O 2p": 0.978, "Al 3p": 0.013}, "conduction": {"O 2s": 0.278, "O 2p": 0.112, "In 5s": 0.177, "In 5p": 0.006, "Al 3s": 0.158, "Al 3p": 0.015, "Ga 4s": 0.25}}, "gap_eV": {"r²SCAN": 3.594, "HSE06": 4.688, "dielectric-dependent hybrid": 5.958, "that hybrid with spin–orbit coupling": 5.958}, "structure_before_relaxing_A": {"symbols": ["O", "O", "O", "O", "O", "O", "O", "O", "O", "O", "O", "O", "In", "Al", "Al", "Al", "Al", "Ga", "Al", "Ga"], "cell": [[14.736743, 0.0, 0.0], [0.0, 3.039, 0.0], [3.374731, 0.0, 4.610527]], "positions": [[3.281773, 0.0, 1.000484], [10.650145, 1.5195, 1.000484], [13.047622, 0.0, 1.014316], [5.67925, 1.5195, 1.014316], [8.203728, 0.0, 1.22179], [15.5721, 1.5195, 1.22179], [9.907746, 0.0, 3.388737], [2.539374, 1.5195, 3.388737], [5.063853, 0.0, 3.596211], [12.432225, 1.5195, 3.596211], [14.829701, 0.0, 3.610043], [7.461329, 1.5195, 3.610043], [5.030741, 0.0, 0.027663], [12.399113, 1.5195, 0.027663], [13.080733, 0.0, 4.582864], [5.712362, 1.5195, 4.582864], [14.709708, 0.0, 1.775053], [7.341336, 1.5195, 1.775053], [3.401766, 0.0, 2.835474], [10.770138, 1.5195, 2.835474]]}, "structure_after_relaxing_A": {"symbols": ["O", "O", "O", "O", "O", "O", "O", "O", "O", "O", "O", "O", "In", "Al", "Al", "Al", "Al", "Ga", "Al", "Ga"], "cell": [[14.736743, 0.0, 0.0], [0.0, 3.039, 0.0], [3.447708, 0.0, 4.60645]], "positions": [[3.0753, 0.0, 1.084934], [10.786564, 1.5195, 0.924691], [13.107304, 0.0, 0.940827], [5.779257, 1.5195, 1.164332], [8.39923, 0.0, 1.19437], [15.461669, 1.5195, 1.250026], [10.146071, 0.0, 3.333217], [2.551399, 1.5195, 3.383127], [4.890428, 0.0, 3.708285], [12.624684, 1.5195, 3.63986], [14.911138, 0.0, 3.560361], [7.292937, 1.5195, 3.579047], [4.986495, 0.0, 0.007771], [12.436574, 1.5195, -0.031652], [13.289766, 0.0, 4.57305], [5.584055, 1.5195, 4.620743], [14.695327, 0.0, 1.755765], [7.491988, 1.5195, 1.723781], [3.319764, 0.0, 2.875812], [11.014566, 1.5195, 2.776159]]}}], "superlattice": {"thicknesses_A": {"β-Al₀.₇₅In₀.₅Ga₀.₇₅O₃": 14.4, "β-Al₁.₂₅In₀.₂₅Ga₀.₅O₃": 13.8}, "atoms_held": [1, 4, 7, 10, 13, 16, 19, 22, 25, 28, 31, 34, 37, 40, 43, 46, 49, 52, 55, 58, 61, 64, 67, 70, 73, 76, 79, 82, 85, 88, 91, 94, 97, 100, 103, 106, 109, 112, 115, 118], "structure_before_relaxing_A": {"symbols": ["O", "O", "O", "O", "O", "O", "O", "O", "O", "O", "O", "O", "O", "O", "O", "O", "O", "O", "O", "O", "O", "O", "O", "O", "O", "O", "O", "O", "O", "O", "O", "O", "O", "O", "O", "O", "In", "In", "In", "Al", "Al", "Al", "In", "In", "In", "Al", "Al", "Al", "Al", "Al", "Al", "Ga", "Ga", "Ga", "Ga", "Ga", "Ga", "Ga", "Ga", "Ga", "O", "O", "O", "O", "O", "O", "O", "O", "O", "O", "O", "O", "O", "O", "O", "O", "O", "O", "O", "O", "O", "O", "O", "O", "O", "O", "O", "O", "O", "O", "O", "O", "O", "O", "O", "O", "In", "In", "In", "Al", "Al", "Al", "Al", "Al", "Al", "Al", "Al", "Al", "Al", "Al", "Al", "Ga", "Ga", "Ga", "Al", "Al", "Al", "Ga", "Ga", "Ga"], "cell": [[14.736743, 0.0, 0.0], [0.0, 3.039, 0.0], [5.923153, 0.0, 28.218633]], "positions": [[3.089335, 0.0, 1.100746], [6.528259, 0.0, 5.900507], [9.967183, 0.0, 10.700268], [10.900705, 1.5195, 0.989196], [14.339629, 1.5195, 5.788957], [3.04181, 1.5195, 10.588718], [13.217814, 0.0, 0.923237], [1.919995, 0.0, 5.722998], [5.358919, 0.0, 10.522759], [5.623313, 1.5195, 1.286931], [9.062237, 1.5195, 6.086692], [12.501161, 1.5195, 10.886453], [8.135733, 0.0, 1.349342], [11.574657, 0.0, 6.149103], [15.013581, 0.0, 10.948864], [0.779853, 1.5195, 1.304509], [4.218777, 1.5195, 6.10427], [7.657701, 1.5195, 10.904031], [10.026063, 0.0, 3.420957], [13.464987, 0.0, 8.220718], [16.903911, 0.0, 13.020479], [2.610803, 1.5195, 3.532904], [6.049727, 1.5195, 8.332665], [9.488651, 1.5195, 13.132426], [5.0115, 0.0, 3.914418], [8.450424, 0.0, 8.714179], [11.889348, 0.0, 13.51394], [12.531622, 1.5195, 3.52075], [15.970546, 1.5195, 8.320511], [4.672727, 1.5195, 13.120272], [15.066749, 0.0, 3.648395], [3.76893, 0.0, 8.448156], [7.207854, 0.0, 13.247917], [7.290497, 1.5195, 3.801365], [10.729421, 1.5195, 8.601126], [14.168345, 1.5195, 13.400887], [4.980362, 0.0, 0.026144], [8.419286, 0.0, 4.825905], [11.85821, 0.0, 9.625666], [18.492375, 1.5195, 28.179819], [1.271403, 1.5195, 4.760947], [4.710327, 1.5195, 9.560708], [13.206, 0.0, 4.752281], [16.644924, 0.0, 9.552042], [5.347105, 0.0, 14.351803], [5.606332, 1.5195, 4.8824], [9.045256, 1.5195, 9.682161], [12.48418, 1.5195, 14.481922], [14.766999, 0.0, 1.838997], [3.46918, 0.0, 6.638758], [6.908104, 0.0, 11.438519], [7.291185, 1.5195, 1.963509], [10.730109, 1.5195, 6.76327], [14.169033, 1.5195, 11.563031], [3.436348, 0.0, 2.952761], [6.875272, 0.0, 7.752522], [10.314196, 0.0, 12.552283], [10.879495, 1.5195, 2.827583], [14.318419, 1.5195, 7.627344], [3.0206, 1.5195, 12.427105], [13.392072, 0.0, 15.484217], [16.83978, 0.0, 20.090667], [5.550745, 0.0, 24.697117], [6.366593, 1.5195, 15.323974], [9.814301, 1.5195, 19.930424], [13.262009, 1.5195, 24.536874], [8.687333, 0.0, 15.34011], [12.135041, 0.0, 19.94656], [15.582749, 0.0, 24.55301], [16.096029, 1.5195, 15.563615], [4.806994, 1.5195, 20.170065], [8.254702, 1.5195, 24.776515], [3.979259, 0.0, 15.593653], [7.426967, 0.0, 20.200103], [10.874675, 0.0, 24.806553], [11.041698, 1.5195, 15.649309], [14.489406, 1.5195, 20.255759], [17.937114, 1.5195, 24.862209], [5.7261, 0.0, 17.7325], [9.173808, 0.0, 22.33895], [12.621516, 0.0, 26.9454], [12.868171, 1.5195, 17.78241], [16.315879, 1.5195, 22.38886], [19.763587, 1.5195, 26.99531], [15.2072, 0.0, 18.107568], [18.654908, 0.0, 22.714018], [7.365873, 0.0, 27.320468], [8.204713, 1.5195, 18.039143], [11.652421, 1.5195, 22.645593], [15.100129, 1.5195, 27.252043], [10.491167, 0.0, 17.959644], [13.938875, 0.0, 22.566094], [17.386583, 0.0, 27.172544], [17.609709, 1.5195, 17.97833], [6.320674, 1.5195, 22.58478], [9.768382, 1.5195, 27.19123], [15.303267, 0.0, 14.407054], [4.014232, 0.0, 19.013504], [7.46194, 0.0, 23.619954], [8.016603, 1.5195, 14.367631], [11.464311, 1.5195, 18.974081], [14.912019, 1.5195, 23.580531], [8.869795, 0.0, 18.972333], [12.317503, 0.0, 23.578783], [15.765211, 0.0, 28.185233], [15.900827, 1.5195, 19.020026], [19.348535, 1.5195, 23.626476], [2.136347, 1.5195, 0.014293], [10.275356, 0.0, 16.155048], [13.723064, 0.0, 20.761498], [17.170772, 0.0, 25.367948], [17.80876, 1.5195, 16.123064], [6.519725, 1.5195, 20.729514], [9.967433, 1.5195, 25.335964], [13.636536, 0.0, 17.275095], [17.084244, 0.0, 21.881545], [5.795209, 0.0, 26.487995], [6.594595, 1.5195, 17.175442], [10.042303, 1.5195, 21.781892], [13.490011, 1.5195, 26.388342]]}, "structure_after_relaxing_A": {"symbols": ["O", "O", "O", "O", "O", "O", "O", "O", "O", "O", "O", "O", "O", "O", "O", "O", "O", "O", "O", "O", "O", "O", "O", "O", "O", "O", "O", "O", "O", "O", "O", "O", "O", "O", "O", "O", "In", "In", "In", "Al", "Al", "Al", "In", "In", "In", "Al", "Al", "Al", "Al", "Al", "Al", "Ga", "Ga", "Ga", "Ga", "Ga", "Ga", "Ga", "Ga", "Ga", "O", "O", "O", "O", "O", "O", "O", "O", "O", "O", "O", "O", "O", "O", "O", "O", "O", "O", "O", "O", "O", "O", "O", "O", "O", "O", "O", "O", "O", "O", "O", "O", "O", "O", "O", "O", "In", "In", "In", "Al", "Al", "Al", "Al", "Al", "Al", "Al", "Al", "Al", "Al", "Al", "Al", "Ga", "Ga", "Ga", "Al", "Al", "Al", "Ga", "Ga", "Ga"], "cell": [[14.736743, 0.0, 0.0], [0.0, 3.039, 0.0], [5.923153, 0.0, 28.218633]], "positions": [[3.09793, -0.0, 1.086425], [6.528259, 0.0, 5.900507], [9.961617, -0.0, 10.685798], [10.759734, 1.5195, 0.964323], [14.339629, 1.5195, 5.788957], [3.040647, 1.5195, 10.579688], [13.157212, -0.0, 0.973366], [1.919995, 0.0, 5.722998], [5.347821, -0.0, 10.510263], [5.776331, 1.5195, 1.2615], [9.062237, 1.5195, 6.086692], [12.475705, 1.5195, 10.881411], [8.383495, 0.0, 1.274706], [11.574657, 0.0, 6.149103], [14.999141, -0.0, 10.934837], [0.760859, 1.5195, 1.306474], [4.218777, 1.5195, 6.10427], [7.652697, 1.5195, 10.886376], [10.062995, 0.0, 3.474135], [13.464987, 0.0, 8.220718], [16.905625, -0.0, 12.989297], [2.605455, 1.5195, 3.526842], [6.049727, 1.5195, 8.332665], [9.497927, 1.5195, 13.104853], [5.003214, -0.0, 3.911328], [8.450424, 0.0, 8.714179], [11.881759, -0.0, 13.494842], [12.527717, 1.5195, 3.494757], [15.970546, 1.5195, 8.320511], [4.691553, 1.5195, 13.103678], [15.065011, 0.0, 3.653064], [3.76893, 0.0, 8.448156], [7.221632, -0.0, 13.201345], [7.335555, 1.5195, 3.736465], [10.729421, 1.5195, 8.601126], [14.134499, 1.5195, 13.368863], [5.014936, 0.0, 0.056523], [8.419286, 0.0, 4.825905], [11.854114, -0.0, 9.606326], [18.391433, 1.5195, 28.257821], [1.271403, 1.5195, 4.760947], [4.70044, 1.5195, 9.543151], [13.192128, -0.0, 4.737143], [16.644924, 0.0, 9.552042], [5.384006, 0.0, 14.331256], [5.607159, 1.5195, 4.856408], [9.045256, 1.5195, 9.682161], [12.47722, 1.5195, 14.451332], [14.747402, -0.0, 1.849317], [3.46918, 0.0, 6.638758], [6.899221, -0.0, 11.400518], [7.484043, 1.5195, 1.869485], [10.730109, 1.5195, 6.76327], [14.150264, 1.5195, 11.530286], [3.426876, -0.0, 2.946487], [6.875272, 0.0, 7.752522], [10.320248, -0.0, 12.52102], [10.857148, 1.5195, 2.80892], [14.318419, 1.5195, 7.627344], [3.036999, 1.5195, 12.41638], [13.390349, 0.0, 15.497663], [16.83978, 0.0, 20.090667], [5.557325, 0.0, 24.71024], [6.529315, 1.5195, 15.347469], [9.814301, 1.5195, 19.930424], [13.267674, 1.5195, 24.546619], [8.764383, 0.0, 15.275428], [12.135041, 0.0, 19.94656], [15.593865, 0.0, 24.56628], [15.94157, 1.5195, 15.580877], [4.806994, 1.5195, 20.170065], [8.27382, 1.5195, 24.783162], [3.732433, -0.0, 15.66071], [7.426967, 0.0, 20.200103], [10.882715, 0.0, 24.809907], [11.07002, 1.5195, 15.652113], [14.489406, 1.5195, 20.255759], [17.941028, 1.5195, 24.877081], [5.695964, -0.0, 17.677319], [9.173808, 0.0, 22.33895], [12.616689, 0.0, 26.966404], [12.876693, 1.5195, 17.789975], [16.315879, 1.5195, 22.38886], [19.764566, 1.5195, 27.016287], [15.217637, 0.0, 18.116941], [18.654908, 0.0, 22.714018], [7.376854, 0.0, 27.344714], [8.212338, 1.5195, 18.056127], [11.652421, 1.5195, 22.645593], [15.078893, 1.5195, 27.287929], [10.493575, -0.0, 17.956408], [13.938875, 0.0, 22.566094], [17.37778, 0.0, 27.216239], [17.570623, 1.5195, 18.039387], [6.320674, 1.5195, 22.58478], [9.802155, 1.5195, 27.216163], [15.267711, -0.0, 14.364306], [4.014232, 0.0, 19.013504], [7.465641, 0.0, 23.63947], [8.131595, 1.5195, 14.286616], [11.464311, 1.5195, 18.974081], [14.921373, 1.5195, 23.598219], [8.883557, 0.0, 18.985717], [12.317503, 0.0, 23.578783], [15.743431, 0.0, 28.215077], [15.897176, 1.5195, 19.052913], [19.348535, 1.5195, 23.626476], [2.14574, 1.5195, 0.04802], [10.30335, 0.0, 16.144392], [13.723064, 0.0, 20.761498], [17.180679, 0.0, 25.405467], [17.612919, 1.5195, 16.209899], [6.519725, 1.5195, 20.729514], [9.98364, 1.5195, 25.363422], [13.65043, 0.0, 17.282502], [17.084244, 0.0, 21.881545], [5.798534, 0.0, 26.516405], [6.618908, 1.5195, 17.196156], [10.042303, 1.5195, 21.781892], [13.481147, 1.5195, 26.403946]]}}, "run_times": ["r²SCAN relaxation of a strained layer in the DFT code (20 atoms): 34 s on 16 vCPUs (AMD EPYC).", "r²SCAN bands and permittivity of a strained layer in the DFT code (20 atoms): 53 s on 16 vCPUs (AMD EPYC).", "r²SCAN, HSE06, dielectric-dependent hybrid and spin–orbit levels of a strained layer in the DFT code (20 atoms): 96 s on 16 vCPUs (AMD EPYC).", "r²SCAN relaxation of a strained layer in the DFT code (20 atoms): 44 s on 16 vCPUs (AMD EPYC).", "r²SCAN bands and permittivity of a strained layer in the DFT code (20 atoms): 147 s on 16 vCPUs (AMD EPYC).", "r²SCAN, HSE06, dielectric-dependent hybrid and spin–orbit levels of a strained layer in the DFT code (20 atoms): 56 s on 16 vCPUs (Intel Xeon).", "r²SCAN relaxation of the superlattice (120 atoms): 96 s on 16 vCPUs (Intel Xeon)."]}